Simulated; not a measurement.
{"title": "The residual resistivity of Al3Sc (L12) with B between the sites, 2.9 for each 100 of all its sites", "composition, at.%": {"Sc": 24.3, "Al": 72.9, "B": 2.8}, "the perfect crystal": "Al3Sc (L12), Pm-3m (221)", "series": ["The residual resistivity of Al3Sc (L12) with B between the sites", "The residual resistivity of Al3Sc (L12) with defects, about 3 for each 100 of all the crystal's sites", "The residual resistivity of conductors with B between the sites, about 3 for each 100 of all the crystal's sites"], "method": "The Kubo–Greenwood formula, summed by our own script on the levels and velocities of plane-wave PAW DFT in VASP 6.6.1, in r²SCAN, PBEsol and LDA, all on structures that PBEsol relaxed at 520 eV on 2×2×2 k-points. Each method has one self-consistent run on each cell, on 8 other inequivalent k-points, at 400 eV, with a Gaussian smearing of 0.1 eV and the PBE PAW datasets B, Al and Sc_sv. The runs have no spin, and no moments were tried. A periodic cell conducts perfectly by itself, so each one's conductivity, as a mean over directions, was summed with an added scattering rate η of 0.1 to 0.5 eV (a Lorentzian's half width), and fitted to 1/(ρ + aη) + cη. The result is the cells' mean ρ, and the extrapolation is our own. The atoms are at rest, so it leaves out phonons, as well as grain boundaries, surfaces, spin–orbit coupling and localisation beyond the cell.", "structures found by": "Three supercells of different shapes each had 52 Sc and 156 Al sites. In each, 6 B atoms were put at random, but at least 2.45 Å apart, on images of one place. That place is the lowest that the learned potential PET-MAD found for a lone one, by relaxing it from 5 holes and points between neighbours. Each cell was shaken and relaxed on PET-MAD, and PBEsol then relaxed its atoms and its cell. The disorder is frozen in, and wasn't annealed. We didn't calculate whether the crystal would hold so much, or would hold it in this form, so a real film may instead have other defects, clusters or a second phase.", "our tests": "We compared about 680 of our results with about 3 defects for each 100 sites, in PBEsol, with the dilute limit by another method and program, which they needn't match exactly. In hosts with ample carriers, about 530 defects with no spin gave a median of 0.99 times that limit, with four fifths between 0.78 and 1.22 times, and all between 0.3 and 2.5. Another 70 weak scatterers, whose limit is under 5 µΩ·cm, gave 0.8 to 2.3 times, and 34 that were run with spin 0.2 to 1.9. In semimetals and other hosts with few carriers, 46 gave 0.1 to 3.3 times. That leaves out the cases that we call unresolved and ten whose guests lay in another place, and no larger amount was compared. The functionals share these errors, so their spread is no bound on them.", "lab check": "This method narrowly passed its lab check on crystals. r²SCAN (or PBEsol, for three with moments) was off by a factor of 1.32 on average, where our limit for passing is 1.35, against the measured residual resistivities of 21 crystals with 2 to 26% of vacancies or solutes. It gave 0.6 to 1.3 times the measured value, but 3.5 times for one nitride whose perfect crystal is unstable. It put in the right order all ten pairs that differ only in amount, and whose measured values differ by over 20%. None had interstitials or exchanged atoms, and none was of NiAl, TiN, Ru, Mo, Rh or Ir.", "results": {"r²SCAN": {"the residual resistivity, in µΩ·cm": 25.4, "the same from each cell alone, µΩ·cm": [31.3, 24.5, 20.5], "the same from η of 0.2 to 0.6 eV, µΩ·cm": 28.8, "the same for the perfect crystal, which should give zero, µΩ·cm": 0.2, "states at the Fermi level, per eV and atom": 0.3, "the perfect crystal's states there": 0.29}, "PBEsol": {"the residual resistivity, in µΩ·cm": 25.8, "the same from each cell alone, µΩ·cm": [31.6, 24.8, 21.0], "the same from η of 0.2 to 0.6 eV, µΩ·cm": 29.3, "the same for the perfect crystal, which should give zero, µΩ·cm": 0.3, "states at the Fermi level, per eV and atom": 0.34, "the perfect crystal's states there": 0.31}, "LDA": {"the residual resistivity, in µΩ·cm": 25.9, "the same from each cell alone, µΩ·cm": [32.0, 24.8, 21.0], "the same from η of 0.2 to 0.6 eV, µΩ·cm": 29.5, "the same for the perfect crystal, which should give zero, µΩ·cm": 0.3, "states at the Fermi level, per eV and atom": 0.34, "the perfect crystal's states there": 0.31}}, "the methods' range, as % of their mean": 2, "the resistivity over the number of defects for each 100 of all the sites, µΩ·cm": {"r²SCAN": 8.8, "PBEsol": 8.9, "LDA": 9.0}, "each element's rough share of the states at the Fermi level within the atoms' spheres, in r²SCAN, %": {"Sc": 66, "Al": 31, "B": 3}, "the relaxed cells, in PBEsol": {"density, g/cm³": 3.06, "the perfect crystal's density, g/cm³": 3.08, "swelling over the perfect crystal with as many sites, % by volume (unsure by 0.5 points or more)": 1.9, "a guest's mean number of host atoms within 1.25 times its distance from the second nearest": {"Al": 4.0, "Sc": 2.0}, "the largest principal strain of any cell against the perfect crystal, at equal volumes, % (unsure by up to 2 points)": 0.4, "rms move of the atoms from their sites, Å": 0.06, "shortest and typical distance from an atom of the first element to the nearest of the second, Å": {"B–B": [3.09, 5.58], "B–Sc": [2.18, 2.21], "B–Al": [2.06, 2.08], "Sc–Sc": [3.87, 4.06], "Sc–Al": [2.76, 2.86], "Al–Al": [2.8, 2.86]}}, "the first cell": {"vectors, Å": [[0.002, 8.196, -12.315], [0.0, 12.289, 8.206], [16.42, 0.001, -0.002]], "atoms, Å": [["B", 4.1, 14.34, -0.02], ["B", 6.15, 12.28, 4.12], ["B", 12.33, 16.39, -2.06], ["B", 8.18, 8.19, -2.04], ["B", 10.26, 12.3, -8.22], ["B", 14.37, 8.19, -4.1], ["Al", 0.02, 10.25, -10.27], ["Al", 2.05, 8.21, -10.28], ["Al", 2.04, 2.05, 0.0], ["Al", 0.04, 6.13, -2.03], ["Al", 2.05, 4.1, -2.05], ["Al", 2.1, 6.12, -4.1], ["Al", 0.01, 6.14, 2.04], ["Al", 2.05, 4.1, 2.05], ["Al", 2.06, 6.14, 0.0], ["Al", 0.06, 10.25, -6.17], ["Al", 2.1, 8.2, -6.19], ["Al", 2.07, 10.25, -8.22], ["Al", 0.04, 10.25, -2.04], ["Al", 2.11, 8.18, -2.03], ["Al", 2.1, 10.26, -4.11], ["Al", 16.4, 10.23, 2.04], ["Al", 2.04, 8.17, 2.05], ["Al", 2.02, 10.19, 0.0], ["Al", 16.41, 10.24, 6.15], ["Al", 2.03, 16.39, -6.14], ["Al", 2.0, 10.21, 4.11], ["Al", 0.02, 14.33, -6.16], ["Al", 2.06, 12.3, -6.16], ["Al", 2.05, 14.34, -8.2], ["Al", 0.0, 14.33, -2.07], ["Al", 2.04, 12.26, -2.06], ["Al", 2.04, 14.34, -4.08], ["Al", 0.01, 14.35, 2.06], ["Al", 1.99, 12.25, 2.04], ["Al", 2.01, 14.34, -0.01], ["Al", 16.41, 2.06, -2.05], ["Al", 2.0, 12.29, 6.18], ["Al", 2.0, 14.37, 4.09], ["Al", 16.4, 18.45, -2.06], ["Al", 2.01, 16.43, -2.08], ["Al", 2.03, 18.44, -4.11], ["Al", 0.04, 6.14, -6.16], ["Al", 2.04, 4.13, -6.15], ["Al", 2.02, 6.19, -8.23], ["Al", 4.09, 10.25, -10.28], ["Al", 6.15, 8.21, -10.31], ["Al", 6.14, 2.06, -0.03], ["Al", 4.13, 6.12, -2.05], ["Al", 6.14, 4.1, -2.04], ["Al", 6.14, 6.11, -4.14], ["Al", 4.08, 6.15, 2.06], ["Al", 6.09, 4.1, 2.03], ["Al", 6.13, 6.13, 0.04], ["Al", 4.1, 10.25, -6.17], ["Al", 6.12, 8.2, -6.21], ["Al", 6.09, 10.23, -8.23], ["Al", 4.13, 10.21, -2.08], ["Al", 6.11, 8.17, -2.05], ["Al", 6.13, 10.25, -4.15], ["Al", 4.05, 10.18, 2.09], ["Al", 6.11, 8.2, 2.1], ["Al", 6.17, 10.2, 0.08], ["Al", 4.05, 10.23, 6.18], ["Al", 6.15, 16.41, -6.14], ["Al", 6.14, 10.2, 4.13], ["Al", 4.09, 14.35, -6.13], ["Al", 6.1, 12.3, -6.13], ["Al", 6.1, 6.19, 4.12], ["Al", 4.09, 14.35, -2.09], ["Al", 6.16, 12.23, -2.05], ["Al", 6.16, 14.35, -4.08], ["Al", 4.07, 14.36, 2.06], ["Al", 6.17, 12.26, 2.04], ["Al", 6.19, 14.34, 0.01], ["Al", 4.06, 2.06, -2.06], ["Al", 6.15, 12.3, 6.2], ["Al", 6.16, 14.37, 4.08], ["Al", 4.1, 18.49, -2.12], ["Al", 6.19, 16.43, -2.09], ["Al", 6.16, 18.44, -4.14], ["Al", 4.11, 6.17, -6.15], ["Al", 6.17, 4.11, -6.17], ["Al", 6.19, 6.19, -8.25], ["Al", 8.17, 10.24, -10.29], ["Al", 10.26, 8.2, -10.28], ["Al", 10.28, 2.04, 0.02], ["Al", 8.19, 6.1, -2.04], ["Al", 10.28, 4.12, -2.02], ["Al", 10.24, 6.11, -4.12], ["Al", 8.16, 6.13, 2.09], ["Al", 10.27, 4.08, 2.02], ["Al", 10.28, 6.13, 0.07], ["Al", 8.14, 10.26, -6.19], ["Al", 10.25, 8.23, -6.22], ["Al", 10.26, 10.21, -8.24], ["Al", 8.21, 10.28, -2.06], ["Al", 10.25, 8.2, -2.01], ["Al", 10.23, 10.29, -4.17], ["Al", 8.26, 10.25, 2.09], ["Al", 10.31, 8.18, 2.09], ["Al", 10.28, 10.27, 0.03], ["Al", 8.25, 10.22, 6.17], ["Al", 10.25, 16.37, -6.19], ["Al", 10.31, 10.21, 4.11], ["Al", 8.16, 14.36, -6.15], ["Al", 10.26, 12.3, -6.14], ["Al", 10.27, 6.18, 4.1], ["Al", 8.21, 14.31, -2.07], ["Al", 10.25, 12.3, -2.07], ["Al", 10.25, 14.33, -4.18], ["Al", 8.23, 14.36, 2.05], ["Al", 10.31, 12.29, 2.04], ["Al", 10.24, 14.33, 0.02], ["Al", 8.25, 2.08, -2.02], ["Al", 10.32, 12.29, 6.19], ["Al", 10.31, 14.38, 4.13], ["Al", 8.24, 18.46, -2.08], ["Al", 10.25, 16.39, -2.06], ["Al", 10.27, 18.45, -4.14], ["Al", 8.2, 6.12, -6.21], ["Al", 10.23, 4.1, -6.13], ["Al", 10.25, 6.18, -8.2], ["Al", 12.36, 10.2, -10.28], ["Al", 14.39, 8.17, -10.25], ["Al", 14.39, 2.04, 0.0], ["Al", 12.26, 6.12, -2.02], ["Al", 14.37, 4.12, -2.03], ["Al", 14.37, 6.12, -4.09], ["Al", 12.37, 6.16, 2.03], ["Al", 14.43, 4.09, 2.02], ["Al", 14.38, 6.14, -0.02], ["Al", 12.33, 10.25, -6.17], ["Al", 14.39, 8.2, -6.19], ["Al", 14.43, 10.22, -8.2], ["Al", 12.26, 10.29, -2.04], ["Al", 14.35, 8.2, -2.02], ["Al", 14.38, 10.28, -4.1], ["Al", 12.34, 10.25, 2.05], ["Al", 14.38, 8.2, 2.02], ["Al", 14.37, 10.26, -0.02], ["Al", 12.34, 10.27, 6.11], ["Al", 14.42, 16.39, -6.21], ["Al", 14.38, 10.25, 4.09], ["Al", 12.37, 14.31, -6.2], ["Al", 14.42, 12.26, -6.16], ["Al", 14.43, 6.16, 4.08], ["Al", 12.32, 14.3, -2.07], ["Al", 14.39, 12.3, -2.05], ["Al", 14.4, 14.3, -4.15], ["Al", 12.33, 14.32, 2.1], ["Al", 14.38, 12.3, 2.06], ["Al", 14.41, 14.33, 0.04], ["Al", 12.34, 2.06, -2.04], ["Al", 14.38, 12.3, 6.15], ["Al", 14.38, 14.36, 4.11], ["Al", 12.32, 18.47, -2.06], ["Al", 14.41, 16.38, -2.06], ["Al", 14.39, 18.45, -4.15], ["Al", 12.28, 6.17, -6.14], ["Al", 14.41, 4.12, -6.12], ["Al", 14.39, 6.16, -8.15], ["Sc", 16.42, 8.2, -12.31], ["Sc", 0.01, 4.12, -4.09], ["Sc", 0.01, 4.1, 0.0], ["Sc", 0.02, 8.2, -8.2], ["Sc", 0.17, 8.19, -4.1], ["Sc", 0.0, 8.18, -0.02], ["Sc", 0.01, 8.19, 4.09], ["Sc", 0.01, 12.29, -8.22], ["Sc", 0.03, 12.27, -4.1], ["Sc", 0.01, 12.28, -0.01], ["Sc", 16.42, 12.3, 4.11], ["Sc", 16.41, 16.38, -4.12], ["Sc", 0.0, 16.39, 0.0], ["Sc", 4.08, 12.3, 8.18], ["Sc", 4.1, 4.08, -4.12], ["Sc", 4.09, 4.09, -0.01], ["Sc", 4.09, 8.18, -8.25], ["Sc", 4.1, 8.18, -4.12], ["Sc", 4.11, 8.19, 0.02], ["Sc", 4.06, 8.2, 4.14], ["Sc", 4.1, 12.31, -8.21], ["Sc", 4.1, 12.3, -4.09], ["Sc", 4.08, 12.13, 0.02], ["Sc", 3.94, 12.28, 4.1], ["Sc", 4.09, 16.4, -4.09], ["Sc", 4.11, 16.56, -0.04], ["Sc", 8.22, 12.3, 8.19], ["Sc", 8.21, 4.09, -4.09], ["Sc", 8.19, 4.11, 0.02], ["Sc", 8.19, 8.22, -8.23], ["Sc", 8.21, 8.18, -4.27], ["Sc", 8.21, 8.18, 0.17], ["Sc", 8.2, 8.19, 4.09], ["Sc", 8.03, 12.3, -8.21], ["Sc", 8.18, 12.29, -4.13], ["Sc", 8.21, 12.27, 0.02], ["Sc", 8.38, 12.31, 4.13], ["Sc", 8.23, 16.39, -4.11], ["Sc", 8.21, 16.39, -0.03], ["Sc", 12.34, 20.47, -4.11], ["Sc", 12.32, 4.11, -4.1], ["Sc", 12.34, 4.08, 0.02], ["Sc", 12.33, 8.2, -8.21], ["Sc", 12.15, 8.21, -4.08], ["Sc", 12.31, 8.21, -0.01], ["Sc", 12.36, 8.18, 4.11], ["Sc", 12.49, 12.28, -8.25], ["Sc", 12.33, 12.3, -4.13], ["Sc", 12.33, 12.32, 0.0], ["Sc", 12.32, 12.29, 4.11], ["Sc", 12.34, 16.39, -4.28], ["Sc", 12.32, 16.38, 0.15]]}, "run_times": ["relaxations with the learned potential PET-MAD, and not DFT, 5 runs (57 to 214 atoms): 28 to 55 s each on 4 vCPUs (AMD EPYC).", "PBEsol relaxation, in VASP, 4 runs (208 to 214 atoms): 497 to 2,205 s each on 32 vCPUs (AMD EPYC, Intel Xeon).", "r²SCAN single point with optical matrix elements, in VASP, 6 runs (208 to 214 atoms): 1,599 to 3,460 s each on 32 vCPUs (AMD EPYC, Intel Xeon).", "PBEsol single point with optical matrix elements, in VASP, 6 runs (208 to 214 atoms): 833 to 2,338 s each on 32 vCPUs (AMD EPYC, Intel Xeon).", "LDA single point with optical matrix elements, in VASP, 6 runs (208 to 214 atoms): 1,056 to 2,579 s each on 32 vCPUs (AMD EPYC)."]}